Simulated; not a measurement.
{"material": "Sm on diamond(111)", "family": "contacts to diamond", "design": {"semiconductor": "diamond", "face": "(111)", "contact": "Sm", "termination": null}, "name": "Sm on diamond(111)", "semiconductor": "diamond", "semiconductor_face": "(111)", "contact": "Sm", "contact_structure": "double hcp", "contact_space_group": "P6_3/mmc", "spin": "none, so any magnetic order is left out", "terminating_element": null, "segregated_element": null, "method": "Periodic cells of alternating semiconductor and contact, each with two interfaces and its own orientation of the contact, which takes the strain. The learned potential PET-MAD chose each cell's endings and arrangement. Our DFT code then relaxed all but the semiconductor's middle in r²SCAN (PAW, 480 eV). A barrier joins r²SCAN's Fermi level to the bulk's HSE06 band edges through the electrostatic potential in that middle, with spin–orbit coupling in the valence edge. It and the interface energy are means of the cell's two interfaces. The interface energy is against the bulk semiconductor and the strained contact, whose strain energy is the learned potential's, at the chemical potentials given, which are in the middle of any range that is left free, and against the pure element for any added atoms. That with no reservoir has each cell at the potentials that favour it least, of those that the two crystals allow. A relaxation has settled once its forces are under 0.12 eV/Å and the next step promises under 0.03 eV, or once they are under 0.35 eV/Å and two steps have gained under 0.03 eV.", "check_against_measurements": {"summary": "This method failed its comparison with measurements on such contacts. Against published hole barriers of 38 contacts on bare or terminated diamond, it was 0.62 eV off (root mean square), and 0.31 eV too high on average. The difference between two contacts or terminations was 0.66 eV off, which ties with the 0.67 eV of predicting none. Compounds and interface energies are unchecked. That comparison came before terminated faces were made to keep their order, and a rerun of most of those cases was no better. The calculated gap is 5.30 eV, against a measured 5.47 (as quoted by Baumann and Nemanich, Journal of Applied Physics 83, 2072, 1998). So these values are this method's, and aren't known to be a real contact's.", "properties": {}}, "known_limit": "Where our DFT code holds a lanthanide's 4f shell in the core, it uses pslibrary's PAW files with an added f projector. That projector was set by agreement with VASP, so a repeat in VASP isn't wholly independent.", "notes": ["the 4f electrons of Sm are held in the core, as for a trivalent atom", "every interface is clean and at 0 K; the search lets the outer 3 to 4 Å of each crystal mix, which for a reactive metal can take up most or all of the contact, as that may be only 11 Å thick", "the search is short and can miss the lowest arrangement, and the barriers have no image lowering or band bending", "the k-mesh is shifted to leave out the zone's centre, so states at a band's very edge aren't sampled; a negative barrier means that the Fermi level lies in the band, and its size is rough", "VASP supplied the band edges' small steps from the k-mesh to the true extrema, and the spin–orbit shift", "the learned potential was given Y in place of Sm"], "electron_barrier_eV": 3.91, "hole_barrier_eV": 1.39, "hse06_band_gap_eV": 5.3, "interface_energy_J_per_m2": 1.98, "interface_energy_with_no_reservoir_J_per_m2": 1.98, "values_are": "means over the cells", "cells_without_a_result": 0, "barrier_standard_error_eV": 0.1, "barrier_standard_error_is": "from the 0.14 eV by which such a contact's cells usually scatter", "chemical_potentials_against_the_elements_eV": {"C": 0.0, "Sm": 0.0}, "cells": [{"contact_face": "(0001)", "contact_strains_percent": [3.4, 3.4], "area_angstrom2": 49.4, "formula": "C162Sm24", "electron_barrier_eV": 3.9, "hole_barrier_eV": 1.4, "interface_energy_J_per_m2": 1.99, "k_mesh": [4, 4, 1], "largest_force_eV_per_angstrom": 0.203, "relaxation_settled": true, "thickest_mixed_layer_angstrom": 0.0, "contact_atoms": 24, "contact_atoms_over_3.6_angstrom_from_the_semiconductors": 16, "structure_from_the_learned_potential": {"lattice_angstrom": [[7.553, 0.0, 0.0], [-3.777, 6.541, 0.0], [-3.119, 0.868, 35.478]], "species": ["Sm", "Sm", "Sm", "Sm", "Sm", "Sm", "Sm", "Sm", "C", "C", "C", "C", "C", "C", "C", "C", "C", "C", "C", "C", "C", "C", "C", "C", "C", "C", "C", "C", "C", "C", "C", "C", "C", "C", "C", "C", "C", "C", "C", "C", "C", "C", "C", "C", "C", "C", "C", "C", "C", "C", "C", "C", "C", "C", "C", "C", "C", "C", "C", "C", "C", "C", "C", "C", "C", "C", "C", "C", "C", "C", "C", "C", "C", "C", "C", "C", "C", "C", "C", "C", "C", "C", "C", "C", "C", "C", "C", "C", "C", "C", "C", "C", "C", "C", "C", "C", "C", "C", "C", "C", "C", "C", "C", "C", "C", "C", "C", "C", "C", "C", "C", "C", "C", "C", "C", "C", "C", "C", "C", "C", "C", "C", "C", "C", "C", "C", "C", "C", "C", "C", "C", "C", "C", "C", "C", "C", "C", "C", "C", "C", "C", "C", "C", "C", "C", "C", "C", "C", "C", "C", "C", "C", "C", "C", "C", "C", "C", "C", "C", "C", "C", "C", "C", "C", "C", "C", "C", "C", "C", "C", "Sm", "Sm", "Sm", "Sm", "Sm", "Sm", "Sm", "Sm", "Sm", "Sm", "Sm", "Sm", "Sm", "Sm", "Sm", "Sm"], "cartesian_positions_angstrom": [[1.228, 4.388, -13.493], [6.89, 1.107, -13.496], [3.125, 1.105, -13.491], [5.003, 4.381, -13.42], [-0.779, 3.346, -10.488], [3.234, 3.349, -10.491], [-2.55, 6.414, -10.494], [5.011, 0.003, -10.31], [-1.261, 5.091, -8.53], [5.025, 2.907, -8.53], [3.771, 5.088, -8.53], [1.253, 5.051, -8.498], [6.327, 0.743, -8.504], [3.749, 0.744, -8.495], [0.005, 2.895, -8.411], [2.492, 2.895, -8.406], [1.26, 0.743, -8.41], [5.039, 1.465, -8.031], [-0.012, 5.81, -8.031], [2.52, 5.808, -8.03], [-1.273, 3.638, -8.003], [3.772, 3.636, -8.001], [-2.522, 5.807, -8.004], [1.25, 3.627, -7.969], [0.006, 1.452, -7.965], [2.516, 1.452, -7.965], [5.035, 1.456, -6.422], [2.504, 5.815, -6.422], [0.001, 5.807, -6.424], [-1.274, 3.64, -6.414], [3.781, 3.633, -6.413], [-2.52, 5.809, -6.415], [1.255, 3.651, -6.402], [2.516, 1.454, -6.398], [-0.009, 1.445, -6.396], [2.52, 4.362, -5.909], [-0.011, 4.358, -5.91], [6.292, 2.18, -5.909], [-2.526, 4.362, -5.908], [3.775, 2.175, -5.91], [1.25, 6.547, -5.922], [-1.256, 6.541, -5.911], [3.767, 6.533, -5.907], [1.251, 2.186, -5.901], [2.526, 4.364, -4.365], [-0.01, 4.362, -4.369], [5.033, 4.358, -4.361], [-1.263, 2.183, -4.366], [3.784, 2.178, -4.368], [1.26, 2.186, -4.366], [-1.261, 6.538, -4.368], [1.257, 6.541, -4.373], [3.771, 6.535, -4.368], [5.036, 2.904, -3.85], [3.779, 5.092, -3.847], [6.292, 0.728, -3.86], [-0.001, 2.908, -3.858], [-1.262, 5.091, -3.849], [1.254, 0.728, -3.865], [2.521, 2.906, -3.856], [1.254, 5.086, -3.856], [3.774, 0.722, -3.855], [5.036, 2.907, -2.313], [3.777, 5.088, -2.313], [6.294, 0.727, -2.313], [0.0, 2.907, -2.313], [-1.259, 5.088, -2.313], [1.259, 0.727, -2.313], [2.518, 2.907, -2.313], [1.259, 5.088, -2.313], [3.777, 0.727, -2.313], [-1.259, 3.634, -1.799], [-2.518, 5.814, -1.799], [0.0, 1.454, -1.799], [1.259, 3.634, -1.799], [0.0, 5.814, -1.799], [2.518, 1.454, -1.799], [3.777, 3.634, -1.799], [2.518, 5.814, -1.799], [5.036, 1.454, -1.799], [-1.259, 3.634, -0.257], [-2.518, 5.814, -0.257], [0.0, 1.454, -0.257], [1.259, 3.634, -0.257], [0.0, 5.814, -0.257], [2.518, 1.454, -0.257], [3.777, 3.634, -0.257], [2.518, 5.814, -0.257], [5.036, 1.454, -0.257], [0.0, 4.361, 0.257], [-1.259, 6.541, 0.257], [1.259, 2.18, 0.257], [2.518, 4.361, 0.257], [1.259, 6.541, 0.257], [3.777, 2.18, 0.257], [5.036, 4.361, 0.257], [0.0, 0.0, 0.257], [-1.259, 2.18, 0.257], [0.0, 4.361, 1.799], [-1.259, 6.541, 1.799], [1.259, 2.18, 1.799], [2.518, 4.361, 1.799], [1.259, 6.541, 1.799], [3.777, 2.18, 1.799], [5.036, 4.361, 1.799], [0.0, 0.0, 1.799], [-1.259, 2.18, 1.799], [1.259, 5.088, 2.313], [3.777, 0.727, 2.313], [2.518, 2.907, 2.313], [3.777, 5.088, 2.313], [6.294, 0.727, 2.313], [5.036, 2.907, 2.313], [-1.259, 5.088, 2.313], [1.259, 0.727, 2.313], [0.0, 2.907, 2.313], [1.266, 5.082, 3.857], [3.773, 0.723, 3.854], [2.514, 2.91, 3.852], [3.778, 5.089, 3.852], [6.294, 0.722, 3.854], [5.035, 2.911, 3.857], [-1.262, 5.087, 3.852], [1.257, 0.728, 3.85], [-0.001, 2.9, 3.865], [-1.258, 3.638, 4.371], [-0.001, 1.444, 4.368], [1.257, 3.631, 4.375], [5.034, 1.451, 4.365], [3.773, 3.636, 4.369], [2.52, 5.813, 4.369], [2.515, 1.453, 4.366], [-2.515, 5.817, 4.365], [0.001, 5.808, 4.368], [0.0, 1.453, 5.91], [5.039, 1.456, 5.906], [-1.259, 3.629, 5.915], [3.779, 3.641, 5.906], [1.249, 3.636, 5.92], [2.511, 1.448, 5.904], [2.518, 5.81, 5.91], [-2.519, 5.816, 5.91], [0.004, 5.807, 5.922], [3.771, 2.18, 6.386], [2.513, 4.363, 6.415], [1.252, 2.178, 6.419], [-1.249, 2.176, 6.421], [-2.512, 4.369, 6.417], [1.267, 6.538, 6.415], [-1.261, 6.534, 6.418], [-0.004, -0.0, 6.428], [-0.008, 4.357, 6.421], [3.778, 2.183, 7.934], [2.508, 4.361, 7.999], [5.023, 4.362, 8.004], [6.292, 2.175, 8.01], [1.252, 2.172, 8.012], [5.042, 0.003, 8.015], [7.551, 0.001, 8.02], [2.512, 0.003, 8.02], [-0.002, 4.354, 8.015], [5.014, 2.9, 8.397], [2.536, 2.899, 8.389], [3.779, 0.753, 8.409], [3.763, 5.062, 8.494], [-0.005, 2.913, 8.518], [1.256, 5.078, 8.528], [6.281, 0.736, 8.531], [-1.265, 5.073, 8.523], [1.269, 0.731, 8.533], [-0.016, 6.262, 10.4], [1.754, 3.146, 10.463], [-1.763, 3.142, 10.471], [3.765, 6.384, 10.48], [-0.007, 4.145, 13.475], [3.77, 4.137, 13.546], [5.646, 0.898, 13.552], [1.892, 0.899, 13.554], [-1.892, 5.242, 16.364], [-0.009, 1.98, 16.367], [1.878, 5.245, 16.368], [3.771, 1.979, 16.384], [1.881, 0.889, 19.18], [-0.008, 4.16, 19.205], [5.66, 0.89, 19.206], [3.77, 4.162, 19.206]]}, "structure_relaxed_in_r2scan": {"lattice_angstrom": [[7.553, 0.0, 0.0], [-3.777, 6.541, 0.0], [-3.091, 0.901, 35.652]], "species": ["Sm", "Sm", "Sm", "Sm", "Sm", "Sm", "Sm", "Sm", "C", "C", "C", "C", "C", "C", "C", "C", "C", "C", "C", "C", "C", "C", "C", "C", "C", "C", "C", "C", "C", "C", "C", "C", "C", "C", "C", "C", "C", "C", "C", "C", "C", "C", "C", "C", "C", "C", "C", "C", "C", "C", "C", "C", "C", "C", "C", "C", "C", "C", "C", "C", "C", "C", "C", "C", "C", "C", "C", "C", "C", "C", "C", "C", "C", "C", "C", "C", "C", "C", "C", "C", "C", "C", "C", "C", "C", "C", "C", "C", "C", "C", "C", "C", "C", "C", "C", "C", "C", "C", "C", "C", "C", "C", "C", "C", "C", "C", "C", "C", "C", "C", "C", "C", "C", "C", "C", "C", "C", "C", "C", "C", "C", "C", "C", "C", "C", "C", "C", "C", "C", "C", "C", "C", "C", "C", "C", "C", "C", "C", "C", "C", "C", "C", "C", "C", "C", "C", "C", "C", "C", "C", "C", "C", "C", "C", "C", "C", "C", "C", "C", "C", "C", "C", "C", "C", "C", "C", "C", "C", "C", "C", "Sm", "Sm", "Sm", "Sm", "Sm", "Sm", "Sm", "Sm", "Sm", "Sm", "Sm", "Sm", "Sm", "Sm", "Sm", "Sm"], "cartesian_positions_angstrom": [[1.244, 4.415, -13.582], [6.877, 1.085, -13.597], [3.152, 1.083, -13.589], [5.012, 4.374, -13.378], [-0.758, 3.346, -10.541], [3.223, 3.337, -10.526], [-2.535, 6.436, -10.529], [5.009, 0.018, -10.418], [-1.257, 5.092, -8.508], [5.034, 2.906, -8.508], [3.775, 5.09, -8.505], [1.26, 5.06, -8.476], [6.319, 0.742, -8.475], [3.75, 0.744, -8.467], [0.022, 2.896, -8.404], [2.498, 2.897, -8.39], [1.259, 0.752, -8.393], [5.035, 1.462, -8.026], [-0.006, 5.813, -8.026], [2.524, 5.812, -8.028], [-1.264, 3.639, -8.016], [3.781, 3.639, -8.01], [-2.518, 5.81, -8.011], [1.258, 3.632, -7.977], [0.002, 1.458, -7.977], [2.512, 1.458, -7.969], [5.031, 1.448, -6.427], [2.515, 5.814, -6.427], [0.002, 5.821, -6.426], [-1.26, 3.632, -6.421], [3.78, 3.639, -6.419], [-2.522, 5.81, -6.42], [1.256, 3.638, -6.403], [2.523, 1.449, -6.4], [-0.004, 1.455, -6.403], [2.515, 4.363, -5.918], [-0.002, 4.368, -5.921], [6.287, 2.176, -5.918], [-2.515, 4.36, -5.925], [3.778, 2.182, -5.917], [1.26, 6.54, -5.921], [-1.261, 6.538, -5.915], [3.772, 6.543, -5.919], [1.26, 2.18, -5.903], [2.519, 4.362, -4.367], [-0.005, 4.362, -4.37], [5.035, 4.359, -4.367], [-1.262, 2.183, -4.367], [3.777, 2.182, -4.368], [1.258, 2.18, -4.364], [-1.261, 6.539, -4.365], [1.258, 6.539, -4.366], [3.774, 6.539, -4.368], [5.033, 2.906, -3.856], [3.776, 5.088, -3.857], [6.292, 0.728, -3.857], [-0.001, 2.908, -3.855], [-1.261, 5.088, -3.856], [1.256, 0.726, -3.855], [2.516, 2.908, -3.855], [1.256, 5.085, -3.858], [3.776, 0.727, -3.857], [5.036, 2.907, -2.313], [3.777, 5.088, -2.313], [6.294, 0.727, -2.313], [0.0, 2.907, -2.313], [-1.259, 5.088, -2.313], [1.259, 0.727, -2.313], [2.518, 2.907, -2.313], [1.259, 5.088, -2.313], [3.777, 0.727, -2.313], [-1.259, 3.634, -1.799], [-2.518, 5.814, -1.799], [0.0, 1.454, -1.799], [1.259, 3.634, -1.799], [0.0, 5.814, -1.799], [2.518, 1.454, -1.799], [3.777, 3.634, -1.799], [2.518, 5.814, -1.799], [5.036, 1.454, -1.799], [-1.259, 3.634, -0.257], [-2.518, 5.814, -0.257], [0.0, 1.454, -0.257], [1.259, 3.634, -0.257], [0.0, 5.814, -0.257], [2.518, 1.454, -0.257], [3.777, 3.634, -0.257], [2.518, 5.814, -0.257], [5.036, 1.454, -0.257], [0.0, 4.361, 0.257], [-1.259, 6.541, 0.257], [1.259, 2.18, 0.257], [2.518, 4.361, 0.257], [1.259, 6.541, 0.257], [3.777, 2.18, 0.257], [5.036, 4.361, 0.257], [0.0, 0.0, 0.257], [-1.259, 2.18, 0.257], [0.0, 4.361, 1.799], [-1.259, 6.541, 1.799], [1.259, 2.18, 1.799], [2.518, 4.361, 1.799], [1.259, 6.541, 1.799], [3.777, 2.18, 1.799], [5.036, 4.361, 1.799], [0.0, 0.0, 1.799], [-1.259, 2.18, 1.799], [1.259, 5.088, 2.313], [3.777, 0.727, 2.313], [2.518, 2.907, 2.313], [3.777, 5.088, 2.313], [6.294, 0.727, 2.313], [5.036, 2.907, 2.313], [-1.259, 5.088, 2.313], [1.259, 0.727, 2.313], [0.0, 2.907, 2.313], [1.26, 5.088, 3.859], [3.777, 0.727, 3.856], [2.516, 2.908, 3.856], [3.777, 5.091, 3.855], [6.293, 0.726, 3.854], [5.038, 2.906, 3.855], [-1.259, 5.087, 3.858], [1.259, 0.726, 3.855], [-0.001, 2.908, 3.858], [-1.259, 3.634, 4.371], [-0.002, 1.451, 4.365], [1.258, 3.634, 4.37], [5.038, 1.452, 4.368], [3.777, 3.638, 4.359], [2.52, 5.817, 4.371], [2.514, 1.452, 4.365], [-2.519, 5.817, 4.37], [-0.0, 5.815, 4.366], [0.002, 1.453, 5.921], [5.037, 1.452, 5.912], [-1.255, 3.635, 5.922], [3.778, 3.64, 5.904], [1.256, 3.635, 5.921], [2.515, 1.453, 5.911], [2.519, 5.812, 5.926], [-2.516, 5.816, 5.928], [0.002, 5.813, 5.917], [3.775, 2.184, 6.389], [2.515, 4.363, 6.417], [1.253, 2.181, 6.418], [-1.252, 2.18, 6.415], [-2.514, 4.366, 6.416], [1.261, 6.535, 6.418], [-1.258, 6.537, 6.42], [0.0, 0.001, 6.436], [0.001, 4.364, 6.423], [3.779, 2.178, 7.949], [2.523, 4.361, 8.007], [5.036, 4.363, 8.007], [6.294, 2.177, 8.004], [1.262, 2.176, 8.009], [5.04, 0.003, 8.008], [7.557, -0.002, 8.042], [2.515, 0.0, 8.014], [0.003, 4.357, 8.019], [5.014, 2.896, 8.376], [2.545, 2.894, 8.38], [3.778, 0.753, 8.388], [3.78, 5.06, 8.497], [-0.002, 2.908, 8.496], [1.258, 5.087, 8.5], [6.274, 0.742, 8.493], [-1.253, 5.081, 8.495], [1.28, 0.738, 8.506], [-0.051, 6.38, 10.482], [1.735, 3.298, 10.472], [-1.815, 3.301, 10.49], [3.706, 6.516, 10.558], [0.017, 4.23, 13.401], [3.752, 4.229, 13.63], [5.647, 0.979, 13.659], [1.864, 0.996, 13.637], [-1.872, 5.305, 16.375], [0.035, 2.035, 16.412], [1.934, 5.293, 16.427], [3.816, 2.035, 16.457], [1.925, 0.895, 19.268], [0.052, 4.201, 19.322], [5.704, 0.883, 19.326], [3.813, 4.217, 19.34]]}}, {"contact_face": "(0001)", "contact_strains_percent": [5.3, 5.3], "area_angstrom2": 38.4, "formula": "C126Sm18", "electron_barrier_eV": 3.91, "hole_barrier_eV": 1.38, "interface_energy_J_per_m2": 1.97, "k_mesh": [6, 6, 1], "largest_force_eV_per_angstrom": 0.186, "relaxation_settled": true, "thickest_mixed_layer_angstrom": 0.0, "contact_atoms": 18, "contact_atoms_over_3.6_angstrom_from_the_semiconductors": 12, "structure_from_the_learned_potential": {"lattice_angstrom": [[-1.259, 6.541, 0.0], [-5.035, -4.361, 0.0], [0.418, 3.632, 35.305]], "species": ["Sm", "Sm", "Sm", "Sm", "Sm", "Sm", "C", "C", "C", "C", "C", "C", "C", "C", "C", "C", "C", "C", "C", "C", "C", "C", "C", "C", "C", "C", "C", "C", "C", "C", "C", "C", "C", "C", "C", "C", "C", "C", "C", "C", "C", "C", "C", "C", "C", "C", "C", "C", "C", "C", "C", "C", "C", "C", "C", "C", "C", "C", "C", "C", "C", "C", "C", "C", "C", "C", "C", "C", "C", "C", "C", "C", "C", "C", "C", "C", "C", "C", "C", "C", "C", "C", "C", "C", "C", "C", "C", "C", "C", "C", "C", "C", "C", "C", "C", "C", "C", "C", "C", "C", "C", "C", "C", "C", "C", "C", "C", "C", "C", "C", "C", "C", "C", "C", "C", "C", "C", "C", "C", "C", "C", "C", "C", "C", "C", "C", "C", "C", "C", "C", "C", "C", "Sm", "Sm", "Sm", "Sm", "Sm", "Sm", "Sm", "Sm", "Sm", "Sm", "Sm", "Sm"], "cartesian_positions_angstrom": [[-0.494, 0.618, -13.436], [-3.007, 3.532, -13.444], [-4.271, -0.112, -13.439], [-2.023, -0.67, -10.443], [-4.666, 1.888, -10.443], [-1.068, 2.82, -10.407], [-1.267, 5.078, -8.554], [-1.258, 0.738, -8.511], [-2.546, 2.898, -8.495], [-3.762, 0.699, -8.494], [-5.039, 2.91, -8.438], [-5.018, -1.463, -8.432], [-2.53, -1.476, -8.417], [-1.262, 3.627, -8.01], [-5.037, 1.434, -8.007], [-1.26, -0.73, -8.005], [-2.522, 1.446, -8.007], [-5.031, -2.917, -7.996], [-3.784, 3.627, -7.982], [-3.777, -0.743, -7.98], [-2.515, 1.441, -6.416], [-5.04, 1.437, -6.419], [-1.255, -0.728, -6.413], [-5.045, -2.916, -6.408], [-1.263, 3.629, -6.417], [-3.774, 3.616, -6.403], [-3.773, -0.726, -6.402], [-2.517, 4.354, -5.914], [-3.778, -2.188, -5.907], [-5.037, -0.009, -5.908], [-3.775, 2.16, -5.91], [-1.264, 2.173, -5.912], [-1.261, 6.531, -5.909], [-2.517, -0.006, -5.906], [-3.78, -2.189, -4.362], [-2.52, 4.351, -4.368], [-1.261, 2.178, -4.364], [-5.038, -0.004, -4.36], [-6.296, 2.177, -4.361], [-3.773, 2.172, -4.359], [-2.516, -0.005, -4.36], [-5.034, -1.458, -3.849], [-1.266, 5.081, -3.855], [-3.778, 0.719, -3.846], [-5.037, 2.901, -3.85], [-1.258, 0.723, -3.847], [-2.516, 2.903, -3.847], [-2.518, -1.467, -3.854], [-5.036, -1.454, -2.313], [-1.259, 5.088, -2.313], [-3.777, 0.727, -2.313], [-5.036, 2.907, -2.313], [-1.259, 0.727, -2.313], [-2.518, 2.907, -2.313], [-2.518, -1.454, -2.313], [-3.777, -0.727, -1.799], [-5.036, 1.454, -1.799], [-2.518, 1.454, -1.799], [-3.777, 3.634, -1.799], [-5.036, -2.907, -1.799], [-1.259, 3.634, -1.799], [-1.259, -0.727, -1.799], [-3.777, -0.727, -0.257], [-5.036, 1.454, -0.257], [-2.518, 1.454, -0.257], [-3.777, 3.634, -0.257], [-5.036, -2.907, -0.257], [-1.259, 3.634, -0.257], [-1.259, -0.727, -0.257], [-2.518, 0.0, 0.257], [-3.777, 2.18, 0.257], [-1.259, 2.18, 0.257], [-2.518, 4.361, 0.257], [-3.777, -2.18, 0.257], [-5.036, 0.0, 0.257], [-1.259, 6.541, 0.257], [-2.518, 0.0, 1.799], [-3.777, 2.18, 1.799], [-1.259, 2.18, 1.799], [-2.518, 4.361, 1.799], [-3.777, -2.18, 1.799], [-5.036, 0.0, 1.799], [-1.259, 6.541, 1.799], [-1.259, 0.727, 2.313], [-2.518, 2.907, 2.313], [-5.036, -1.454, 2.313], [-1.259, 5.088, 2.313], [-2.518, -1.454, 2.313], [-3.777, 0.727, 2.313], [-5.036, 2.907, 2.313], [-1.264, 0.727, 3.857], [-2.516, 2.902, 3.848], [-5.032, -1.453, 3.85], [-1.263, 5.089, 3.85], [-2.512, -1.452, 3.847], [-3.777, 0.728, 3.852], [-5.041, 2.911, 3.846], [-1.257, -0.728, 4.368], [-5.041, 1.457, 4.36], [-1.258, 3.632, 4.359], [-2.524, 1.45, 4.367], [-3.771, -0.726, 4.364], [-3.776, 3.633, 4.36], [-5.039, -2.904, 4.363], [-5.043, 1.453, 5.91], [-1.262, 3.627, 5.908], [-1.254, -0.733, 5.914], [-3.78, 3.63, 5.907], [-3.768, -0.728, 5.912], [-2.525, 1.446, 5.912], [-5.039, -2.905, 5.912], [-5.036, -0.007, 6.397], [-3.779, 2.185, 6.415], [-1.272, 2.168, 6.419], [-2.499, -0.004, 6.42], [-3.773, -2.187, 6.418], [-6.303, 2.19, 6.423], [-2.527, 4.35, 6.414], [-5.04, 0.0, 7.954], [-3.775, 2.181, 7.993], [-3.776, -2.184, 7.999], [-2.523, 4.357, 7.993], [-2.527, -0.005, 8.017], [-1.26, 2.183, 8.021], [-6.294, 2.171, 8.023], [-3.798, 0.709, 8.411], [-5.041, -1.43, 8.426], [-1.241, 5.078, 8.431], [-5.024, 2.882, 8.495], [-2.544, -1.456, 8.499], [-2.507, 2.921, 8.512], [-1.265, 0.722, 8.562], [-4.662, -2.488, 10.382], [-2.343, 5.03, 10.413], [-3.256, 1.523, 10.422], [-5.527, 2.059, 13.487], [-1.755, 2.791, 13.488], [-3.026, -0.843, 13.489], [-5.113, -0.116, 16.29], [-1.338, 0.61, 16.296], [-3.857, 3.52, 16.295], [-3.018, -0.836, 19.096], [-5.535, 2.071, 19.091], [-1.758, 2.798, 19.092]]}, "structure_relaxed_in_r2scan": {"lattice_angstrom": [[-1.259, 6.541, 0.0], [-5.035, -4.361, 0.0], [0.359, 3.656, 35.536]], "species": ["Sm", "Sm", "Sm", "Sm", "Sm", "Sm", "C", "C", "C", "C", "C", "C", "C", "C", "C", "C", "C", "C", "C", "C", "C", "C", "C", "C", "C", "C", "C", "C", "C", "C", "C", "C", "C", "C", "C", "C", "C", "C", "C", "C", "C", "C", "C", "C", "C", "C", "C", "C", "C", "C", "C", "C", "C", "C", "C", "C", "C", "C", "C", "C", "C", "C", "C", "C", "C", "C", "C", "C", "C", "C", "C", "C", "C", "C", "C", "C", "C", "C", "C", "C", "C", "C", "C", "C", "C", "C", "C", "C", "C", "C", "C", "C", "C", "C", "C", "C", "C", "C", "C", "C", "C", "C", "C", "C", "C", "C", "C", "C", "C", "C", "C", "C", "C", "C", "C", "C", "C", "C", "C", "C", "C", "C", "C", "C", "C", "C", "C", "C", "C", "C", "C", "C", "Sm", "Sm", "Sm", "Sm", "Sm", "Sm", "Sm", "Sm", "Sm", "Sm", "Sm", "Sm"], "cartesian_positions_angstrom": [[-0.358, 0.691, -13.528], [-2.896, 3.647, -13.512], [-4.147, -0.017, -13.51], [-1.967, -0.613, -10.5], [-4.568, 2.031, -10.498], [-0.981, 2.976, -10.503], [-1.262, 5.092, -8.519], [-1.252, 0.751, -8.484], [-2.531, 2.905, -8.485], [-3.763, 0.718, -8.483], [-5.044, 2.926, -8.407], [-5.014, -1.45, -8.406], [-2.524, -1.468, -8.41], [-1.259, 3.642, -8.015], [-5.038, 1.448, -8.013], [-1.256, -0.718, -8.012], [-2.517, 1.456, -8.017], [-5.034, -2.901, -7.994], [-3.776, 3.634, -8.001], [-3.771, -0.724, -7.997], [-2.52, 1.458, -6.418], [-5.035, 1.454, -6.421], [-1.258, -0.72, -6.42], [-5.04, -2.904, -6.407], [-1.265, 3.638, -6.421], [-3.778, 3.636, -6.408], [-3.776, -0.72, -6.409], [-2.52, 4.363, -5.921], [-3.779, -2.176, -5.913], [-5.036, 0.002, -5.92], [-3.777, 2.183, -5.918], [-1.262, 2.183, -5.919], [-1.262, 6.546, -5.918], [-2.52, 0.006, -5.916], [-3.778, -2.178, -4.365], [-2.52, 4.366, -4.366], [-1.262, 2.183, -4.368], [-5.037, 0.0, -4.367], [-6.293, 2.181, -4.366], [-3.777, 2.182, -4.368], [-2.517, 0.004, -4.366], [-5.04, -1.452, -3.856], [-1.258, 5.089, -3.854], [-3.778, 0.73, -3.86], [-5.034, 2.908, -3.855], [-1.259, 0.729, -3.858], [-2.519, 2.909, -3.858], [-2.519, -1.448, -3.855], [-5.036, -1.454, -2.313], [-1.259, 5.088, -2.313], [-3.777, 0.727, -2.313], [-5.036, 2.907, -2.313], [-1.259, 0.727, -2.313], [-2.518, 2.907, -2.313], [-2.518, -1.454, -2.313], [-3.777, -0.727, -1.799], [-5.036, 1.454, -1.799], [-2.518, 1.454, -1.799], [-3.777, 3.634, -1.799], [-5.036, -2.907, -1.799], [-1.259, 3.634, -1.799], [-1.259, -0.727, -1.799], [-3.777, -0.727, -0.257], [-5.036, 1.454, -0.257], [-2.518, 1.454, -0.257], [-3.777, 3.634, -0.257], [-5.036, -2.907, -0.257], [-1.259, 3.634, -0.257], [-1.259, -0.727, -0.257], [-2.518, 0.0, 0.257], [-3.777, 2.18, 0.257], [-1.259, 2.18, 0.257], [-2.518, 4.361, 0.257], [-3.777, -2.18, 0.257], [-5.036, 0.0, 0.257], [-1.259, 6.541, 0.257], [-2.518, 0.0, 1.799], [-3.777, 2.18, 1.799], [-1.259, 2.18, 1.799], [-2.518, 4.361, 1.799], [-3.777, -2.18, 1.799], [-5.036, 0.0, 1.799], [-1.259, 6.541, 1.799], [-1.259, 0.727, 2.313], [-2.518, 2.907, 2.313], [-5.036, -1.454, 2.313], [-1.259, 5.088, 2.313], [-2.518, -1.454, 2.313], [-3.777, 0.727, 2.313], [-5.036, 2.907, 2.313], [-1.259, 0.729, 3.854], [-2.516, 2.911, 3.857], [-5.036, -1.452, 3.857], [-1.257, 5.092, 3.856], [-2.517, -1.453, 3.857], [-3.776, 0.727, 3.856], [-5.032, 2.91, 3.857], [-1.259, -0.724, 4.365], [-5.033, 1.458, 4.367], [-1.26, 3.637, 4.367], [-2.517, 1.455, 4.364], [-3.774, -0.728, 4.368], [-3.774, 3.636, 4.366], [-5.035, -2.908, 4.365], [-5.034, 1.458, 5.916], [-1.26, 3.635, 5.915], [-1.257, -0.721, 5.917], [-3.775, 3.636, 5.922], [-3.772, -0.724, 5.918], [-2.514, 1.455, 5.916], [-5.036, -2.906, 5.917], [-5.034, 0.002, 6.404], [-3.77, 2.183, 6.416], [-1.261, 2.178, 6.418], [-2.51, 0.002, 6.42], [-3.777, -2.182, 6.417], [-6.294, 2.187, 6.417], [-2.519, 4.367, 6.415], [-5.031, 0.004, 7.983], [-3.772, 2.19, 8.009], [-3.77, -2.178, 8.012], [-2.516, 4.364, 8.008], [-2.517, 0.002, 8.014], [-1.255, 2.187, 8.009], [-6.287, 2.182, 8.012], [-3.786, 0.717, 8.41], [-5.04, -1.431, 8.409], [-1.236, 5.088, 8.403], [-5.025, 2.894, 8.482], [-2.529, -1.449, 8.479], [-2.502, 2.928, 8.474], [-1.254, 0.73, 8.525], [-4.552, -2.329, 10.496], [-2.258, 5.19, 10.481], [-3.183, 1.592, 10.483], [-5.446, 2.218, 13.536], [-1.658, 2.903, 13.562], [-2.894, -0.696, 13.542], [-5.058, 0.027, 16.36], [-1.278, 0.72, 16.383], [-3.795, 3.658, 16.349], [-2.952, -0.733, 19.251], [-5.492, 2.205, 19.254], [-1.687, 2.918, 19.218]]}}], "run_times": ["structure search with the learned potential PET-MAD, 2 runs (144 to 186 atoms): 827 to 1,102 s each on 16 vCPUs (Intel Xeon).", "r²SCAN relaxation in our DFT code, 2 runs (144 to 186 atoms): 198 to 384 s each on 16 vCPUs (Intel Xeon).", "r²SCAN single point in our DFT code (186 atoms): 579 s on 16 vCPUs (Intel Xeon).", "r²SCAN single point in our DFT code (144 atoms): 115 s on 16 vCPUs (AMD EPYC)."]}